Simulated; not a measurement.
{"formula": "InSn5Se6", "space_group": "C2/m", "property": "Bader charges", "method": {"name": "r²SCAN+rVV10, with Bader's analysis of the density", "program": "our DFT code", "known_error": "In our tests on over 100 crystals, our DFT code's and VASP's mean charges of an element differed by 0.01 e in the median, and by about 0.3 e at most, in perchlorates, where our DFT code's match a calculation with all the electrons."}, "notes": ["A Bader charge is not an oxidation state: in a salt it's usually smaller, and in an alloy it also counts how the atoms share the space.", "Our own script averages the atoms' charges, and gives any maximum of the density on a bond between two like atoms of a non-metal or metalloid to those atoms.", "Electrons between the atoms, as in an electride, count as an atom's unless the density has a maximum there.", "The values leave out spin–orbit coupling."], "structure": {"cell": {"a": 7.295, "b": 12.661, "c": 7.298, "beta": 109.34}, "sites": [["In", "2a", 0, 0, 0], ["Sn", "2d", 0, 0.5, 0.5], ["Sn", "4g", 0, 0.3343, 0], ["Sn", "4h", 0, 0.1691, 0.5], ["Se", "4i", 0.2495, 0, 0.7508], ["Se", "8j", 0.2505, 0.3337, 0.7501]], "relaxed_in": "r²SCAN+rVV10", "starting_structure": "a calculated one from the Alexandria database"}, "values": {"mean_charges_e": {"In": 0.83, "Sn": 0.92, "Se": -0.9}, "mean_basin_volumes_Å3": {"In": 22.2, "Sn": 23.3, "Se": 29.8}}, "ground_state": {"method": "r²SCAN+rVV10", "program": "our DFT code", "energy_above_hull_meV_per_atom": 63, "magnetic_order": "none"}, "run_times": {"this_property": ["Our DFT code, r²SCAN+rVV10 single point with Bader charges (12 atoms, 288 k-points): 26 s on 16 vCPUs (AMD EPYC)."]}}